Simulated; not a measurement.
{"formula": "Y3SbO7", "space_group": "Cmcm", "property": "infrared spectrum", "method": {"name": "r²SCAN, from the harmonic vibrations at Γ and the Born charges", "program": "dft", "known_error": "In our tests of r²SCAN on 200 measured infrared and Raman lines of 41 crystals, half of the frequencies were within 1.6% and nine in ten within 7%, soft ones worst, but no intensity was compared with a measurement."}, "notes": ["By symmetry, the optical modes are 8Ag + 8B1g + 4B2g + 7B3g, seen in Raman spectra alone; 10B1u + 11B2u + 9B3u, seen in infrared spectra alone; and 6Au, seen in neither.", "The lines are at their harmonic, transverse frequencies. Stability away from Γ wasn't calculated. Only some are described one by one, mostly the strongest. Intensities are areas, averaged over directions and for a mole of the formula as it's written. A relative one has the largest as 100, and is null where symmetry forbids the line. Brackets give the direction of the field that is absorbed. Only the main shares of the kinetic energy are given. A line with no motion named may still stretch bonds.", "The values leave out spin–orbit coupling.", "The remaining notes are on the crystal's structure and ground state.", "The gap in r²SCAN is typically 20 to 30% too narrow, by our tests."], "caution": "The crystal's structure or ground state is in some doubt; see the notes after the results.", "values": {"infrared_active_lines": 30, "strongest_line_cm-1": 281, "its_intensity_km_per_mol": 1587, "total_intensity_km_per_mol": 9149, "highest_polar_longitudinal_frequency_cm-1": 772, "lines": [{"frequency_cm-1": 50, "symmetry": "Au", "relative_intensity": null, "raman_active": false, "kinetic_energy": "Y 91%"}, {"frequency_cm-1": 197, "symmetry": "B3u (∥ a)", "relative_intensity": 25, "raman_active": false, "kinetic_energy": "Y 57%, O 23%, Sb 20%"}, {"frequency_cm-1": 210, "symmetry": "B2u (∥ b)", "relative_intensity": 31, "raman_active": false, "kinetic_energy": "Y 64%, O 35%"}, {"frequency_cm-1": 281, "symmetry": "B1u (∥ c)", "relative_intensity": 100, "raman_active": false, "kinetic_energy": "O 84%"}, {"frequency_cm-1": 315, "symmetry": "B2u (∥ b)", "relative_intensity": 64, "raman_active": false, "kinetic_energy": "O 77%, Y 20%"}, {"frequency_cm-1": 354, "symmetry": "B3u (∥ a)", "relative_intensity": 24, "raman_active": false, "kinetic_energy": "O 81%"}, {"frequency_cm-1": 374, "symmetry": "B1u (∥ c)", "relative_intensity": 37, "raman_active": false, "kinetic_energy": "O 92%"}, {"frequency_cm-1": 385, "symmetry": "B3u (∥ a)", "relative_intensity": 70, "raman_active": false, "kinetic_energy": "O 76%, Sb 17%"}, {"frequency_cm-1": 646, "symmetry": "B2u (∥ b)", "relative_intensity": 34, "raman_active": false, "kinetic_energy": "O 93%", "motion": "stretches Sb–O"}, {"frequency_cm-1": 797, "symmetry": "B3g", "relative_intensity": null, "raman_active": true, "kinetic_energy": "O 99%", "motion": "stretches Sb–O"}], "all_absorbing_lines_cm-1": [56, 109, 115, 154, 163, 165, 176, 197, 210, 228, 243, 257, 275, 281, 293, 315, 326, 348, 354, 374, 385, 436, 460, 480, 510, 528, 599, 646, 672, 744], "their_relative_intensities": [16, 3, 4, 1, 1, 7, 1, 25, 31, 1, 10, 1, 10, 100, 0, 64, 13, 11, 24, 37, 70, 22, 3, 7, 11, 15, 18, 34, 22, 13]}, "structure": {"cell": {"a": 7.421, "b": 10.495, "c": 7.462}, "sites": [["Y", "4a", 0, 0, 0], ["Y", "8g", 0.2343, 0.2657, 0.25], ["Sb", "4b", 0, 0.5, 0], ["O", "4c", 0, 0.1377, 0.25], ["O", "4c", 0, 0.4321, 0.25], ["O", "4c", 0, 0.8704, 0.25], ["O", "16h", 0.196, 0.3755, 0.53]], "relaxed_in": "r²SCAN", "starting_structure": "a calculated one from the Materials Project"}, "ground_state": {"method": "r²SCAN", "program": "dft", "energy_above_hull_meV_per_atom": 0, "magnetic_order": "none"}, "notes_on_the_results": {"notes": ["The Born charges, as means over directions and each element's atoms, are 3.83 for Y, 4.79 for Sb and −2.33 for O.", "The remaining notes are on the crystal's structure and ground state.", "Learned potentials relaxed some other structures of this formula and put them higher, and DFT didn't calculate them, so one may still be lower."]}, "run_times": {"this_property": ["r²SCAN DFPT Γ-point phonons, permittivity and Born charges with their ground state (22 atoms, 36 k-points, 144-point k-mesh for the field's response in a reduced basis): 5.1 min on 16 vCPUs (AMD EPYC)."]}}